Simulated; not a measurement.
{"formula": "Pb2Al2Si2O9", "space_group": "Pbcn", "property": "relaxed structure and formation energy", "method": {"name": "r²SCAN", "program": "dft", "known_error": "On oxides and halides in our tests, it missed measured formation enthalpies by 0.07 eV per atom and volumes by 1% on average. Its competing phases and elements may have used any of our builds. Put on one zero, their energies agreed within 0.13 meV per atom in nine of ten, but about one magnetic run in fifty ended in another state."}, "notes": ["A learned potential took the relaxation's first steps, and DFT finished it. No distortion of lower symmetry was looked for, except any that an order of spins or orbitals brings, so the crystal may be unstable against one.", "The values with spin–orbit coupling rest on a further run, with no atom moved. All the others leave it out. In our tests on four compounds of Pb, formation energies lay 0.12 eV per atom below measured enthalpies on average without the coupling, and 0.03 below with it.", "The hull is built from a list of measured and predicted phases of these elements, in the same method. Most of those were relaxed by a learned potential and then loosely by DFT, which in a few left the potential's cell as it was.", "Without spin–orbit coupling, which lowers free atoms of Tl, Pb, Bi and Po, the cohesive energy is too high.", "A label such as Al1 counts that element's sites, in the structure's order.", "The formation energy is relative to fcc Pb, fcc Al, diamond Si and O₂ molecules.", "Our list of phases has no other structure of this formula, so none was compared.", "The gap in r²SCAN is typically 20 to 30% too narrow, by our tests.", "With spin–orbit coupling a gap in r²SCAN is usually too narrow, so it needn't be nearer the real one than the gap without."], "caution": "Some of these results are doubtful; see the notes after them.", "structure": {"cell": {"a": 6.918, "b": 10.707, "c": 9.751}, "sites": [["Pb", "8d", 0.0536, 0.3043, 0.0491], ["Al", "4a", 0, 0, 0], ["Al", "4c", 0, 0.8537, 0.25], ["Si", "8d", 0.2168, 0.4116, 0.7484], ["O", "4c", 0, 0.5235, 0.25], ["O", "8d", 0.1088, 0.1415, 0.5772], ["O", "8d", 0.152, 0.007, 0.8365], ["O", "8d", 0.1846, 0.2736, 0.8161], ["O", "8d", 0.192, 0.1058, 0.096]], "relaxed_in": "r²SCAN", "before_relaxation": {"source": "a measured one from the Crystallography Open Database", "space_group": "Pbcn", "cell": {"a": 6.898, "b": 10.691, "c": 9.741}, "sites": [["Pb", "8d", 0.0494, 0.3044, 0.0495], ["Al", "4a", 0, 0, 0], ["Al", "4c", 0, 0.8533, 0.25], ["Si", "8d", 0.2171, 0.4117, 0.7488], ["O", "4c", 0, 0.5227, 0.25], ["O", "8d", 0.1096, 0.141, 0.577], ["O", "8d", 0.1523, 0.0082, 0.8372], ["O", "8d", 0.1854, 0.274, 0.8169], ["O", "8d", 0.192, 0.1068, 0.0965]]}}, "values": {"formation_energy_eV_per_atom": -2.69, "energy_above_hull_meV_per_atom": 0, "cohesive_energy_eV_per_atom": 5.87, "band_gap_eV": 3.14, "gap_is_direct": false, "least_direct_gap_eV": 3.15, "density_g_per_cm3": 6.15, "volume_Å3_per_atom": 12.04, "magnetic_order": "none", "formation_energy_with_spin_orbit_eV_per_atom": -2.65, "band_gap_with_spin_orbit_eV": 2.97, "least_direct_gap_with_spin_orbit_eV": 2.98, "dimensions_of_bonding": 3, "is_polar": false, "nearest_neighbours_Å": {"Si–O": 1.61, "Al–O": 1.85, "Pb–O": 2.38}, "neighbours": {"Pb": "7 O (4 at 2.38 to 2.47 and 3 at 2.99 to 3.08 Å) [1 more O at 3.28 Å]", "Al1": "6 O (2 at 1.85, 2 at 1.91 and 2 at 1.98 Å) [AlO₆ octahedron, angles 82 to 98°]", "Al2": "6 O (2 at 1.85, 2 at 1.98 and 2 at 2.01 Å) [AlO₆ octahedron, angles 79 to 99°]", "Si": "4 O (1 at 1.61, 2 at 1.63 and 1 at 1.65 Å) [SiO₄ tetrahedron, angles 104 to 116°]", "O1": "2 Si at 1.65 Å (130° apart)", "O2": "2 Al at 1.85 Å (103° apart) and 2 Pb at 2.41 and 2.42 Å", "O3": "1 Si at 1.61 Å and 2 Al at 1.91 and 2.01 Å", "O4": "1 Si at 1.63 Å, 1 Al at 1.98 Å (Si–O–Al 126°) and 2 Pb at 2.47 and 2.99 Å", "O5": "1 Si at 1.63 Å, 1 Al at 1.98 Å (Si–O–Al 129°) and 1 Pb at 2.38 Å"}, "shortest_distances_of_other_pairs_Å": {"Al–Al": 2.9, "Si–Si": 3.0, "Al–Si": 3.19, "Pb–Al": 3.31, "Pb–Si": 3.34, "Pb–Pb": 3.77}, "lowest_mixture_of_other_formulas": [{"formula": "PbSiO3", "space_group": "P2/c", "share_of_atoms": 0.667, "formation_energy_eV_per_atom": -2.371, "structure_is_from": "the Materials Project"}, {"formula": "Al2O3", "space_group": "R-3c", "share_of_atoms": 0.333, "formation_energy_eV_per_atom": -3.308, "structure_is_from": "the Materials Project"}], "energy_above_that_mixture_meV_per_atom": -7}, "measured": ["Measured at an unlisted temperature: a = 6.898 Å, b = 10.691 Å and c = 9.741 Å (Dorsam et al., American Mineralogist, 2008; COD 9010405). The relaxed volume is 0.5% larger. In the measured cell, the relaxed fractional coordinates put every atom within 0.03 Å of its measured place.", "Measured: volume 11.97 Å³/atom (diffraction)."], "notes_on_the_results": {"notes": ["Through its 7 O, Pb shares faces with 2 Pb, edges with 2 Al, and corners with 1 Pb, 4 Al and 6 Si. Through its 6 O, each Al shares edges with 2 Pb and 2 Al, and corners with 4 Pb and 4 Si. Through its 4 O, Si shares corners with 6 Pb, 4 Al and 1 Si (Si–O–Si 130°).", "The relaxed crystal is itself among the listed phases, one from the Materials Project, and the Materials Project or the COD lists a sample in its space group.", "No moments survive from a start with parallel spins.", "The band gap is indirect, from a point near k = (0.2, 0, 0) to Γ. At their nearest, the two edges' k-points lie 0.18 Å⁻¹ apart. The least direct gap lies at Γ. Here k is in the reciprocal axes of the conventional cell.", "Its band edges weren't searched for again with spin–orbit coupling, so its gap with that may be too wide."]}, "run_times": {"relaxation_and_ground_state": ["The learned potential PET-MAD, first guess at the structure, which DFT may not use (60 atoms): 16 s on 4 vCPUs (AMD EPYC).", "r²SCAN single point, 2 runs (60 atoms): 16 s (60 k-points) and 21 s (16 k-points, spin-polarised) on 16 vCPUs (AMD EPYC).", "r²SCAN single point (60 atoms, 12 k-points): 23 s on 4 vCPUs (AMD EPYC).", "r²SCAN relaxation (60 atoms, 16 k-points, 5 steps): 21 s on 16 vCPUs (AMD EPYC).", "r²SCAN single point with band energies, 2 runs (60 atoms, 16 k-points): 18 s (bands at 11 k-points) and 32 s (bands at 48 k-points) on 16 vCPUs (AMD EPYC).", "r²SCAN+SOC single point with band energies (60 atoms, 12 k-points, bands at 13 k-points): 63 s on 16 vCPUs (AMD EPYC).", "Together these used 48 vCPU-minutes."]}}